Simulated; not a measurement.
{"formula": "Ba2CuRuO6", "space_group": "I4/mmm", "property": "plasma frequency and Fermi velocity", "method": {"name": "r²SCAN+U (U = 3 eV on Cu)", "program": "The DFT code and BoltzTraP2 26.3.1", "known_error": "In our tests on 28 metals, its plasma frequencies missed the measured ones by 13% in the median and were mostly too high, most of all in the magnets Fe and FeSn, at 1.7 and 2.6 times the measured."}, "notes": ["BoltzTraP2 interpolated the bands from 1248 irreducible k-points. The sums over the Fermi surface are at 300 K, without spin–orbit coupling. The plasma frequency is Drude's, unscreened. All electrons are taken to have one mean free path λ, which isn't calculated. Correlations that make electrons heavier are left out.", "These figures depend on the U, and this method can leave a real Mott insulator metallic.", "These are the figures of the magnetic order that is given, and can change much with that order.", "The remaining notes are on the crystal's structure and ground state.", "r²SCAN+U can choose the wrong magnetic order, or give one to a crystal that really has none."], "caution": "Some of these results are doubtful; see the notes after them.", "values": {"plasma_frequency_eV": 1.55, "rms_fermi_velocity_1e5_m_per_s": 1.55, "resistivity_times_mean_free_path_1e-16_ohm_m2": 33.4, "lowest_plasma_frequency_eV": 0.16, "highest_plasma_frequency_eV": 1.9, "resistivity_times_mean_free_path_along_best_axis_1e-16_ohm_m2": 22.4, "resistivity_times_mean_free_path_along_worst_axis_1e-16_ohm_m2": null}, "structure": {"cell": {"a": 5.536, "c": 8.583}, "sites": [["Ba", "4d", 0, 0.5, 0.25], ["Cu", "2a", 0, 0, 0], ["Ru", "2b", 0, 0, 0.5], ["O", "4e", 0, 0, 0.2779], ["O", "8h", 0.2531, 0.2531, 0]], "relaxed_in": "r²SCAN+U (U = 3 eV on Cu)", "starting_structure": "a calculated one from the Alexandria database"}, "ground_state": {"method": "r²SCAN+U", "program": "dft", "energy_above_hull_meV_per_atom": 27, "magnetic_order": "antiferromagnetic", "kind_of_order_is_decided_in_this_method": false}, "notes_on_the_results": {"notes": ["The plasma frequency is 1.90 eV in the ab plane and 0.16 along c, with a root mean square of 1.55. On their own k-mesh, these sums have 0.51 states per eV and atom at the Fermi level.", "The resistivity times λ is 22.4 × 10⁻¹⁶ Ω m² in the ab plane and 2400 along c, with a harmonic mean of 33.4. A product of over 999 isn't given as a value, since it is only rough, and the k-mesh's noise can make it far too low.", "A plasma frequency under 0.2 eV may be mostly the k-mesh's noise.", "The remaining notes are on the crystal's structure and ground state.", "The crystal's relaxation began in space group I4mm with 10 atoms in the primitive cell, and ended within 0.03 Å of the higher symmetry of space group I4/mmm.", "The magnetic order is undecided, since the lowest states are too close to rank with confidence.", "The Cu and Ru ions lie on a symmetry axis and, by a rough count from the net moment, may have their d level partly filled. Uniform strains that split it led to no clearly lower state, but no run started from a Jahn–Teller distortion that alternates from ion to ion. So r²SCAN+U could have missed a gap that needs such a distortion, or an order of the orbitals or charges.", "The crystal comes out as a metal with its U, which suits insulators: a U favours moments, and an order of charges or orbitals that would open a gap can be missed.", "The ground state leaves out spin–orbit coupling, which is strong on Ru, and can change or remove the moments, and with them the order and any gap."]}, "run_times": {"this_property": ["r²SCAN+U single point with band energies, 12 runs (20 atoms, 392 k-points, spin-polarised): from 25 s (bands at 40 k-points) to 2.1 min (bands at 416 k-points) on 16 vCPUs (AMD EPYC), summing to 12 min.", "BoltzTraP2, band interpolation and Boltzmann transport, 5 runs (20 atoms, 10 bands): from 4 s (40 irreducible k-points) to 18 s (1,248 irreducible k-points) on 4 vCPUs, summing to 36 s.", "Together these used 3.3 vCPU-hours."]}}